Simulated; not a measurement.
{"formula": "NiAsO4", "space_group": "I4_1md", "property": "piezoelectric response", "method": {"name": "r²SCAN+U (U = 2.4 eV on Ni), from the Berry phases and stresses of strained cells, the Born charges and the vibrations at Γ, at 0 K, with those charges from Berry phases, and with the electronic permittivity in HSE06, in its magnetic order", "program": "dft", "known_error": "In our tests of r²SCAN on three crystals like wurtzite, d₃₃ was 2 to 20% from the measured one, and a soft crystal's coefficients, or those whose electrons' and atoms' parts largely cancel, can be much further off; none of those tests was on a magnet."}, "notes": ["Perturbation theory here doesn't take r²SCAN with spin, so the electronic permittivity, on which k² and g rest in part, is HSE06's. In our tests HSE06's electronic permittivity was 5% below the measured one in MnO, and 7 to 25% below PBEsol+U's in four oxides.", "The coefficients are the independent ones of one domain, in Voigt's notation, with x along a and y in the plane of a and b. e is for a held strain, and d for a free crystal. Both change sign in the inverted crystal.", "The remaining notes are on the crystal's structure and ground state.", "In our tests on oxides, the gap in r²SCAN with a U missed measured ones by 0.5 eV on average, and was about as often too wide as too narrow.", "r²SCAN+U can choose the wrong magnetic order, or give one to a crystal that really has none."], "caution": "Some of these results are doubtful; see the notes after them.", "values": {"largest_longitudinal_e_C_per_m2": 1.74, "largest_longitudinal_d_pC_per_N": 7.7, "largest_shear_d_pC_per_N": 10.6, "size_of_hydrostatic_d_pC_per_N": 3.7, "largest_longitudinal_g_mV_m_per_N": 44.9, "largest_thickness_coupling_k2_percent": 4.2, "largest_shear_thickness_coupling_k2_percent": 5.5, "largest_clamped_film_e31f_C_per_m2": 1.46, "largest_harvesting_figure_GPa": 13.0, "e_C_per_m2": {"e15": -0.18, "e31": -0.8, "e33": 1.74}, "d_pC_per_N": {"d15": -1.5, "d31": -5.7, "d33": 7.7}, "elastic_constants_GPa": {"C11": 361, "C12": -3.3, "C13": 161, "C33": 463, "C44": 119, "C66": 30.8}}, "structure": {"cell": {"a": 6.273, "c": 5.7}, "sites": [["Ni", "4a", 0, 0, 0], ["As", "4a", 0, 0, 0.4881], ["O", "8b", 0, 0.188, 0.254], ["O", "8b", 0, 0.1901, 0.732]], "relaxed_in": "r²SCAN+U (U = 2.4 eV on Ni)", "starting_structure": "a calculated one from the Alexandria database"}, "ground_state": {"method": "r²SCAN+U", "program": "dft", "energy_above_hull_meV_per_atom": 104, "magnetic_order": "ferromagnetic"}, "notes_on_the_results": {"notes": ["Those differ slightly, which adds to the error of any difference between the runs, and can by itself fail a check.", "The longitudinal e is largest in size along c, at +1.74 C/m². Of that, +1.61 comes from the electrons with the atoms held, and +0.13 from the atoms' shifts, to which the vibration at 528 cm⁻¹ (85% O and 13% As, by kinetic energy) gives +0.60.", "A plate's most nearly longitudinal thickness vibration has a coupling k² of up to 4.2%, with the plate's normal along c. Along it, the static permittivity with the cell held is 16.9, and the stiffness against stretching is 463 GPa. A shear thickness vibration's k² is up to 5.5%, with the normal along (x, y, z) = (0.44, 0.44, 0.79). Its motion is along (x, y, z) = (0.62, 0.62, −0.47), with an e of 0.89 C/m² in size and a stiffness at zero field of 80.0 GPa. The static permittivity along that normal is 19.3.", "In a film that its substrate holds in the plane, the transverse coefficient e₃₁,f, which is the charge on its faces for a stretch in the plane, is up to 1.46 C/m² in size, with the film's normal along (x, y, z) = (0.38, 0.00, 0.93). With that normal, e₃₁,f is −1.46 C/m² for a stretch along (x, y, z) = (0.00, 1.00, 0.00), against −0.86 for one across that. Of the −1.46, −1.11 comes from the electrons with the atoms held, and −0.35 from the atoms' shifts, to which the vibration at 643 cm⁻¹ (99% O, by kinetic energy) gives −0.43. The harvesting figure e₃₁,f²/ε is up to 13.0 GPa, with the normal along (x, y, z) = (0.30, 0.00, 0.96), where e₃₁,f is 1.45 C/m² in size and the film's relative permittivity is 18.4.", "In size, the largest longitudinal d is 7.7 pC/N, along c. The largest voltage coefficient g of a plate with electrodes on its faces, which is d over the free crystal's permittivity, both along its normal, is 44.9 mV m/N, along c. The largest shear coefficient of any cut is 10.6 pC/N in size, with the field along any direction 34° from c, and the shear in a plane that contains the field. The hydrostatic coefficient, which is the polarisation that an equal pressure on all sides gives, is 3.7 pC/N in size. For a field along the polar axis, in whichever sense gives the larger result, the least of the three principal strain coefficients is −5.7 pC/N.", "A run warned that its k-mesh is coarse for the Berry phase, since the states at two neighbouring points overlap by only 0.74. So e and the figures that follow from it may be off, by an amount that we haven't tested.", "For comparison, the crystal was relaxed again and calculated wholly in PBEsol, with a U of 6.2 eV on Ni. Its volume there is 1.5% larger. Its gap on the k-mesh is then 0.16 eV. That gives a largest longitudinal e of 1.47 C/m² and d of 7.3 pC/N. That relaxation, and any run in PBEsol with phonons or Berry phases, count in this record's times, but not in its values."]}, "run_times": {"this_property": ["r²SCAN+U finite-difference Γ-point phonons with their ground state (12 atoms, 7×7×7 k-mesh, spin-polarised): 5.0 min on 16 vCPUs (Intel Xeon).", "r²SCAN+U single point with Berry-phase polarisation, 5 runs (12 atoms, 7×7×7 k-mesh, spin-polarised): 30 to 46 s each on 4 vCPUs (Intel Xeon), summing to 3.5 min.", "r²SCAN+U single point with Berry-phase polarisation, 15 runs (12 atoms, spin-polarised): from 16 s to 74 s (both of those: 9×9×9 k-mesh) on 16 vCPUs, summing to 7.9 min.", "HSE06 single point (12 atoms, 4×4×4 k-mesh, spin-polarised): 63 s on 16 vCPUs (Intel Xeon).", "HSE06 DFPT permittivity and Born charges with their ground state (12 atoms, 4×4×4 k-mesh, further k-points of its own for the field's response, spin-polarised): 3.0 min on 16 vCPUs (AMD EPYC).", "PBEsol+U single point, 6 runs (12 atoms, spin-polarised): from 5 s (45 k-points, light settings) to 19 s (360 k-points) on 4 vCPUs (AMD EPYC), summing to 69 s.", "PBEsol+U search for the lowest filling of the orbitals, 2 runs (12 atoms, 3×3×3 k-mesh, spin-polarised, light settings): 6 to 7 s each on 4 vCPUs (AMD EPYC).", "PBEsol+U relaxation (12 atoms, 192 k-points, spin-polarised, 5 steps): 27 s on 4 vCPUs (AMD EPYC).", "PBEsol+U single point with band energies (12 atoms, 7×7×7 k-mesh, bands at 107 k-points, spin-polarised): 15 s on 16 vCPUs (AMD EPYC).", "PBEsol+U single point with band energies, 2 runs (12 atoms, 7×7×7 k-mesh, spin-polarised): 21 s (bands at 17 k-points) and 23 s (bands at 24 k-points) on 4 vCPUs (AMD EPYC).", "PBEsol+U DFPT Γ-point phonons, permittivity and Born charges with their ground state (12 atoms, 7×7×7 k-mesh, further k-points of its own for the field's response, spin-polarised): 2.2 min on 16 vCPUs (Intel Xeon).", "PBEsol+U single point with Berry-phase polarisation (12 atoms, 9×9×9 k-mesh, spin-polarised): 25 s on 4 vCPUs (AMD EPYC).", "PBEsol+U single point with Berry-phase polarisation, 3 runs (12 atoms, 9×9×9 k-mesh, spin-polarised): 16 to 35 s each on 16 vCPUs, summing to 70 s.", "PBEsol+U single point with Berry-phase polarisation (12 atoms, 9×9×9 k-mesh, spin-polarised): 39 s on 16 vCPUs (AMD EPYC).", "Together these used 6.1 vCPU-hours."]}}